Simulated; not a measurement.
{"formula": "Na2MnGe2Se6", "space_group": "I4/mcm", "property": "relaxed structure and ground state", "method": {"name": "PBEsol", "program": "dft", "in_general": "The crystal is relaxed with density functional theory in a plane-wave PAW code, using PBEsol, a GGA functional, with spin. DFT starts from a learned potential's guess (PET-MAD or PET-OMat) where that lies near the starting structure, and from the starting structure too where the guess goes far. A few collinear magnetic orders are tried wherever a moment survives, and the relaxation keeps the starting symmetry unless such an order lowers it. All this is at 0 K, for perfectly ordered crystals, without zero-point energy, spin–orbit coupling, a Hubbard U or long-range dispersion forces."}, "values": {"volume_Å3_per_atom": 25.31, "density_g_per_cm3": 4.29, "formation_energy_eV_per_atom": -0.527, "band_gap_eV": 0.95, "least_direct_gap_eV": 0.99, "magnetic_order": "antiferromagnetic", "net_spin_moment_μB_per_formula_unit": 0.0, "largest_atomic_spin_moment_μB": 4.04}, "structure": {"cell": {"a": 7.715, "c": 18.714}, "sites": [["Na", "8f", 0, 0, 0.1117], ["Mn", "4b", 0, 0.5, 0.25], ["Ge", "8g", 0, 0.5, 0.0854], ["Se", "8h", 0.1666, 0.6666, 0], ["Se", "16l", 0.1726, 0.6726, 0.3391]], "relaxed_in": "PBEsol", "starting_structure": "a measured one from the Crystallography Open Database", "before_relaxation": {"space_group": "I4/mcm", "cell": {"a": 7.772, "c": 19.077}, "sites": [["Na", "8f", 0, 0, 0.113], ["Mn", "4b", 0, 0.5, 0.25], ["Ge", "8g", 0, 0.5, 0.0842], ["Se", "8h", 0.1624, 0.6624, 0], ["Se", "16l", 0.1705, 0.6705, 0.3423]]}}, "measured": ["Measured at 153 K: a = 7.772 Å and c = 19.077 Å (Zhou et al., Journal of Materials Chemistry C, 2016; COD 7235124). The relaxed volume is 3.3% smaller. In the measured cell, the relaxed fractional coordinates put every atom within 0.07 Å of its measured place."], "notes_on_the_results": {"notes": ["Relaxed Na₂MnGe₂Se₆: space group I4/mcm, 22 atoms in the primitive cell, 25.31 Å³ per atom, 4.29 g/cm³", "Neighbours: Na has 8 Se (4 at 3.00 and 4 at 3.56 Å). Mn has 4 Se at 2.52 Å [MnSe₄ tetrahedron, angles 97 to 116°]. Ge has 4 Se (2 at 2.35 and 2 at 2.42 Å) [GeSe₄ tetrahedron, angles 97 to 113°]. Se1 has 2 Ge at 2.42 Å (83° apart) and 4 Na at 3.56 Å. Se2 has 1 Ge at 2.35 Å, 1 Mn at 2.52 Å (Ge–Se–Mn 78°) and 2 Na at 3.00 Å. The shortest Mn–Ge distance is 3.08 Å, Ge–Ge 3.20 Å and Na–Ge 3.89 Å.", "DFT ends in this structure both from the starting structure and from a learned potential's guess.", "Formation energy: −0.527 eV per atom, from bcc Na (space group Im-3m), α-Mn (space group I-43m, taken as ferrimagnetic, unlike the real metal), Ge (space group Fd-3m) and trigonal Se (space group P3_121).", "Magnetism: antiferromagnetic, with no net moment. Spins are opposed in all of the Mn–Mn pairs at 5.46 Å and in none at 7.71 Å. The spins form alternating (100) layers, 3.9 Å apart. The moments within atomic spheres, whose radii are about 0.4 of each atom's shortest bond and so grow with it, are Mn ±4.04 μB.", "This is the lowest state found from seven collinear starts. On the structure relaxed from parallel spins, rougher runs with fewer k-points give the states these energies in meV per Mn, by the share of Mn–Mn pairs that are opposed: this order (all at 5.46 Å and none at 9.36 Å), −23; half at 5.46 Å and half at 9.36 Å, −14.6; none at 5.46 Å and all at 9.36 Å, −14.5; half at 5.46 Å and all at 9.36 Å, −13.5; parallel, 0. With the full k-points, and relaxed only where that promised a gain, this state lies 22 meV per Mn below parallel spins. Relaxing this order promised next to no gain, so its structure is the one to which the parallel start relaxed. The list leaves out further states, from −12.8 up.", "Band gap (PBEsol): 0.95 eV, indirect. The least direct gap is 0.99 eV. That is in the zone of the magnetic cell, which is twice as large as the crystal's primitive cell and folds its bands."]}, "run_times": {"this_calculation": ["PBEsol single point, 11 runs (spin-polarised): from 25 s (22 atoms, 16 k-points) to 69 s (22 atoms, 72 k-points) on 4 vCPUs, summing to 7.8 min.", "PBEsol single point, 4 runs (44 atoms, spin-polarised): from 13 s (16 k-points, light settings) to 62 s (32 k-points, light settings) on 16 vCPUs (AMD EPYC), summing to 2.0 min.", "PBEsol relaxation, 2 runs (22 atoms, spin-polarised): 17 s (3×3×3 k-mesh, 5 steps) and 23 s (32 k-points, 6 steps) on 16 vCPUs (Intel Xeon).", "PBEsol single point with band energies, 2 runs (44 atoms, 32 k-points, spin-polarised): 66 s (bands at 15 k-points) and 1.9 min (bands at 31 k-points) on 16 vCPUs (AMD EPYC).", "Together these used 2.0 vCPU-hours."]}}